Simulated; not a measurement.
{"formula": "TiTa2P", "space_group": "Cmcm", "property": "plasma frequency and Fermi velocity", "method": {"name": "r²SCAN", "program": "The DFT code and BoltzTraP2 26.3.1", "known_error": "In our tests on 28 metals, its plasma frequencies missed the measured ones by 13% in the median and were mostly too high, most of all in the magnets Fe and FeSn, at 1.7 and 2.6 times the measured."}, "notes": ["BoltzTraP2 interpolated the bands from 276 irreducible k-points. The sums over the Fermi surface are at 300 K, without spin–orbit coupling. The plasma frequency is Drude's, unscreened. All electrons are taken to have one mean free path λ, which isn't calculated. Correlations that make electrons heavier are left out."], "values": {"plasma_frequency_eV": 3.75, "rms_fermi_velocity_1e5_m_per_s": 4.27, "resistivity_times_mean_free_path_1e-16_ohm_m2": 16.0, "lowest_plasma_frequency_eV": 3.72, "highest_plasma_frequency_eV": 3.82, "resistivity_times_mean_free_path_along_best_axis_1e-16_ohm_m2": 15.3, "resistivity_times_mean_free_path_along_worst_axis_1e-16_ohm_m2": 17.4}, "structure": {"cell": {"a": 3.412, "b": 9.615, "c": 7.901}, "sites": [["Ti", "4c", 0, 0.0437, 0.25], ["Ta", "8f", 0, 0.3572, 0.0541], ["P", "4c", 0, 0.7516, 0.25]], "relaxed_in": "r²SCAN", "starting_structure": "a calculated one from the Alexandria database"}, "ground_state": {"method": "r²SCAN", "program": "dft", "energy_above_hull_meV_per_atom": 44, "magnetic_order": "none"}, "notes_on_the_results": {"notes": ["The plasma frequency is 3.82 eV along a, 3.72 along c and 3.72 along b, with a root mean square of 3.75. On their own k-mesh, these sums have 0.48 states per eV and atom at the Fermi level.", "The resistivity times λ is 15.3 × 10⁻¹⁶ Ω m² along a, 15.5 along b and 17.4 along c, with a harmonic mean of 16.0."]}, "run_times": {"this_property": ["r²SCAN single point with band energies (8 atoms, 400 k-points, bands at 114 k-points): 18 s on 4 vCPUs (AMD EPYC).", "r²SCAN single point with band energies, 2 runs (8 atoms, 400 k-points): 8 s (bands at 276 k-points) and 13 s (bands at 320 k-points) on 16 vCPUs (AMD EPYC).", "BoltzTraP2, band interpolation and Boltzmann transport, 2 runs (8 atoms): 3 s (5 bands, 114 irreducible k-points) and 4 s (6 bands, 276 irreducible k-points) on 4 vCPUs (AMD EPYC).", "Together these used 7.3 vCPU-minutes."]}}